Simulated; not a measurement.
{"formula": "ZrNb3Ga2C2", "space_group": "P3m1", "property": "pair of antisites", "of": {"defect": "Nb and Zr on each other's sites", "charge": 0}, "method": {"name": "r²SCAN supercell, relaxed in a fixed cell", "program": "dft", "known_error": "It wasn't checked against measurement; in our tests larger cells changed it by up to 0.52 eV, and may change it by more where the two atoms aren't neighbours or leave their sites."}, "notes": ["Two nearby atoms of unlike elements, from among Ga, Nb and Zr, were exchanged in a supercell of 72 atoms that repeats every 9.5 Å, and all atoms were relaxed in the fixed cell.", "An element's sites are numbered in the order in which the structure lists them."], "structure": {"cell": {"a": 3.178, "c": 13.716}, "sites": [["Zr", "1a", 0, 0, 0], ["Nb", "1a", 0, 0, 0.3253], ["Nb", "1b", "1/3", "2/3", 0.5009], ["Nb", "1b", "1/3", "2/3", 0.8147], ["Ga", "1a", 0, 0, 0.6574], ["Ga", "1b", "1/3", "2/3", 0.1676], ["C", "1c", "2/3", "1/3", 0.4127], ["C", "1c", "2/3", "1/3", 0.9027]], "relaxed_in": "r²SCAN", "starting_structure": "a calculated one from the Open Quantum Materials Database"}, "values": {"energy_to_exchange_two_nearby_atoms_eV": -0.17}, "ground_state": {"method": "r²SCAN", "program": "dft", "energy_above_hull_meV_per_atom": 26, "magnetic_order": "none"}, "notes_on_the_results": {"notes": ["The cheapest pair is Nb2–Zr (7.09 Å), whose exchange takes −0.17 eV. Since that is below zero, the crystal is lower with some atoms exchanged than in this order.", "The mean distance to the atoms that were nearest to each site goes from 2.20 to 2.28 Å with Zr on Nb2's site (3 C) and from 2.27 to 2.19 Å with Nb on Zr's site (3 C).", "A learned potential (PET-OMat) gave DFT its first guesses, and found no other low minimum by pushing the atoms around this pair, leaving aside any in which it goes back. Also relaxed: another Nb2–Zr (7.09 Å), at the same energy; Nb2–Zr (7.77 Å), 0.01 eV higher; another Nb2–Zr (7.77 Å), 0.01 eV higher; Nb3–Zr (3.13 Å), 0.08 eV higher; Nb1–Zr (4.46 Å), 0.17 eV higher. Part of that comparison is only on the relaxation's coarser k-points. Further pairs were relaxed only with that potential, which puts Ga2–Zr (2.94 Å), Ga1–Zr (4.70 Å), Ga1–Nb2 (2.82 Å) and 5 more higher, though it can misrank them."]}, "run_times": {"this_property": ["The learned potential PET-OMat, relaxations of a supercell with an antisite pair (72 atoms, 14 defect positions): 21 s on 16 vCPUs (Intel Xeon).", "r²SCAN relaxation in a fixed cell, 5 runs (72 atoms, 18 k-points): from 30 s (5 steps) to 91 s (4 steps) on 16 vCPUs, summing to 5.0 min.", "r²SCAN single point, 12 runs: from 36 s (8 atoms, 1,296 k-points) to 4.6 min (72 atoms, 144 k-points) on 16 vCPUs, summing to 29 min.", "r²SCAN single point (8 atoms, 162 k-points): 9 s on 4 vCPUs (Intel Xeon).", "Together these used 9.1 vCPU-hours.", "Its runs, timed or not, include those on the perfect crystal."]}}